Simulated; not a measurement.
{"formula": "Ba2Y3Si2O8F5", "space_group": "Pba2", "property": "spin–orbit splittings at the band edges", "method": {"name": "r²SCAN with spin–orbit coupling", "program": "dft", "known_error": "In our tests on 11 semiconductors with no atom heavier than tellurium, r²SCAN's split-off energies were typically 5% under the measured ones (in Carrier and Wei, arXiv:cond-mat/0403409), while its gaps are usually too narrow, and its spin splittings have had only one test against measurement (Sakano et al., arXiv:1205.3005)."}, "notes": ["The bands, and so the gap, were made self-consistent with spin–orbit coupling, with no atom moved.", "Coordinates of k are in the reciprocal axes of the conventional cell.", "The remaining notes are on the crystal's structure and ground state.", "The gap in r²SCAN is typically 20 to 30% too narrow, by our tests."], "values": {"r²SCAN_gap_without_the_coupling_eV": 5.63, "r²SCAN_gap_with_the_coupling_eV": 5.63, "valence_top_at": "zone-boundary point k = (0, 0, 0.5)", "conduction_bottom_at": "Γ", "valence_spin_splitting_meV": 0, "valence_spin_splitting_coefficient_α_eV_Å": "under 0.05", "conduction_spin_splitting_meV": 0, "conduction_spin_splitting_coefficient_α_eV_Å": "under 0.05"}, "structure": {"cell": {"a": 8.874, "b": 12.647, "c": 5.095}, "sites": [["Ba", "4c", 0.1414, 0.2945, 0], ["Y", "2a", 0, 0, 0.0042], ["Y", "4c", 0.1781, 0.5609, 0.444], ["Si", "4c", 0.0766, 0.8429, 0.4386], ["O", "4c", 0.0825, 0.8581, 0.7536], ["O", "4c", 0.0885, 0.1264, 0.3176], ["O", "4c", 0.1222, 0.7259, 0.3339], ["O", "4c", 0.1873, 0.9259, 0.2804], ["F", "2b", 0, 0.5, 0.1551], ["F", "4c", 0.0622, 0.4102, 0.6093], ["F", "4c", 0.2273, 0.0779, 0.8436]], "relaxed_in": "r²SCAN", "starting_structure": "a measured one from the Crystallography Open Database"}, "ground_state": {"method": "r²SCAN", "program": "dft", "energy_above_hull_meV_per_atom": 3, "magnetic_order": "none"}, "notes_on_the_results": {"notes": ["Without the coupling, neither edge is a threefold level that lies clear of the other bands, so no split-off energy is given.", "Spins at the valence edge: the band's two branches lie within 1 meV of each other. Near the zone-boundary point k = (0, 0, 0.5) they have no splitting that is linear in k, or one with a coefficient under 0.05 eV Å. The fit gives about 0.020, which is too small to be resolved here.", "Spins at the conduction edge: the band's two branches lie within 1 meV of each other. Near Γ they have no splitting that is linear in k, or one with a coefficient under 0.05 eV Å. The fit gives about 0.023, which is too small to be resolved here."]}, "run_times": {"this_property": ["r²SCAN+SOC single point with band energies (40 atoms, 24 k-points, with a search for the band edges over many further k-points): 3.7 min on 16 vCPUs (AMD EPYC)."]}}